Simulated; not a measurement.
{"formula": "La2SiO5", "space_group": "P2_1/c", "property": "electric field gradients and quadrupole couplings", "method": {"name": "r²SCAN", "program": "dft", "known_error": "In our tests on 74 crystals, 83 quadrupole couplings of various elements lay typically 10% from the measured ones, and within 25% four times in five, though small ones can be far off."}, "notes": ["The gradients are for atoms at rest. Vzz is the tensor's principal value of largest size. A coupling is the size of eQVzz/h, for the isotope's tabulated quadrupole moment Q (Stone, IAEA, INDC(NDS)-0833, 2021). A site's number counts its element's sites in the structure's order.", "The remaining notes are on the crystal's structure and ground state.", "A crystal with this formula and space group has been made, but this one began from another, predicted structure, and needn't have the same arrangement of atoms.", "The gap in r²SCAN is typically 20 to 30% too narrow, by our tests."], "caution": "Some of these results are doubtful; see the notes after them.", "values": {"sites": {"La1": {"Vzz_1e21_V_per_m2": -5.86, "asymmetry": 0.83, "Vzz_axis": "at 19° to its shortest bond (to O)", "isotope": "139La", "quadrupole_coupling_size_MHz": 29.2, "highest_NQR_line_MHz": 5.79}, "La2": {"Vzz_1e21_V_per_m2": 16.1, "asymmetry": 0.41, "Vzz_axis": "at 72° to its shortest bond (to O)", "isotope": "139La", "quadrupole_coupling_size_MHz": 80.1, "highest_NQR_line_MHz": 16.9}, "Si": {"Vzz_1e21_V_per_m2": 2.6, "asymmetry": 0.25}, "O1": {"Vzz_1e21_V_per_m2": 4.47, "asymmetry": 0.61, "isotope": "17O", "quadrupole_coupling_size_MHz": 2.77, "highest_NQR_line_MHz": 0.781}, "O2": {"Vzz_1e21_V_per_m2": 4.76, "asymmetry": 0.33, "isotope": "17O", "quadrupole_coupling_size_MHz": 2.95, "highest_NQR_line_MHz": 0.866}, "O3": {"Vzz_1e21_V_per_m2": 1.49, "asymmetry": 0.62, "isotope": "17O", "quadrupole_coupling_size_MHz": 0.924, "highest_NQR_line_MHz": 0.26}, "O4": {"Vzz_1e21_V_per_m2": 3.2, "asymmetry": 0.41, "isotope": "17O", "quadrupole_coupling_size_MHz": 1.98, "highest_NQR_line_MHz": 0.577}, "O5": {"Vzz_1e21_V_per_m2": 2.74, "asymmetry": 0.82, "isotope": "17O", "quadrupole_coupling_size_MHz": 1.7, "highest_NQR_line_MHz": 0.463}}}, "structure": {"cell": {"a": 4.28, "b": 10.501, "c": 10.494, "beta": 90.72}, "sites": [["La", "4e", 0.2398, 0.0626, 0.139], ["La", "4e", 0.2447, 0.7081, 0.0787], ["Si", "4e", 0.3325, 0.1359, 0.7004], ["O", "4e", 0.2322, 0.2476, 0.2987], ["O", "4e", 0.2336, 0.5137, 0.2216], ["O", "4e", 0.2471, 0.5973, 0.4821], ["O", "4e", 0.2617, 0.1863, 0.5557], ["O", "4e", 0.2928, 0.6339, 0.7675]], "relaxed_in": "r²SCAN", "starting_structure": "a calculated one from the Alexandria database"}, "ground_state": {"method": "r²SCAN", "program": "dft", "energy_above_hull_meV_per_atom": 66, "magnetic_order": "none"}, "notes_on_the_results": {"notes": ["Where the asymmetry is near 1, Vzz's sign and axis say little.", "The remaining notes are on the crystal's structure and ground state.", "The crystal lies 66 meV per atom above another structure of this formula, one from the Materials Project in space group P2_1/c too but with its atoms arranged differently."]}, "run_times": {"this_property": ["r²SCAN single point with electric field gradients (32 atoms, 84 k-points): 14 s on 16 vCPUs (AMD EPYC)."]}}